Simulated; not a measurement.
{"formula": "ThOTe", "space_group": "P4/nmm", "property": "refractive index and optical absorption", "method": {"name": "r²SCAN by independent particles, moved to HSE06's gap, without excitons, local fields, phonons or spin–orbit coupling", "program": "dft", "known_error": "In our tests on 54 crystals with direct gaps over 1.2 eV, it missed the refractive index measured below the gap by 3% on average, while Abbe numbers were about a quarter too high, and absorption near the edge was often only half the measured."}, "notes": ["Local fields would lower the index and the absorption most for light polarised perpendicular to its layers. In our tests on four layered semiconductors, that index less the one within the layers was 0.2 to 0.6 too high, so a large birefringence may be half the real one, and a small one many times too small or of the wrong sign. If p, d or f levels of Te form a band edge, spin–orbit coupling mixes them, which can brighten a weak or forbidden transition, though not one that parity forbids, and can shrink the spread between polarisations.", "The onsets share the error of HSE06's gap. In our tests on 150 semiconductors to which it gave 1 to 4 eV, HSE06 missed the measured gap by 0.3 eV on average, and was up to about 1 eV too narrow in ionic ones.", "The remaining notes are on the crystal's structure and ground state.", "With spin–orbit coupling a gap in r²SCAN is usually too narrow, so it needn't be nearer the real one than the gap without."], "caution": "Some of these results are doubtful; see the notes after them.", "values": {"refractive_index_at_long_wavelengths": 2.82, "electronic_permittivity": 7.96, "refractive_index_at_589_nm": 3.3, "refractive_index_at_589_nm_by_polarisation": {"across c": 3.51, "along c": 2.85}, "birefringence_at_long_wavelengths": 0.335, "birefringence_at_589_nm": 0.663, "abbe_number": null, "onset_of_direct_absorption_at_1_per_μm_eV": 1.67, "onset_above_band_gap_eV": 0.25, "onset_of_direct_absorption_at_10_per_μm_eV": 2.56, "direct_absorption_at_589_nm_per_μm": 7.2, "efficiency_of_an_ideal_solar_cell_0.5_μm_thick_by_direct_absorption_percent": 24.4}, "structure": {"origin_choice": 2, "cell": {"a": 4.041, "c": 8.969}, "sites": [["Th", "2c", 0.25, 0.25, 0.1466], ["O", "2a", 0.75, 0.25, 0], ["Te", "2c", 0.25, 0.25, 0.6724]], "relaxed_in": "r²SCAN", "starting_structure": "a measured one from the Crystallography Open Database"}, "measured": ["The measured optical gap is 1.45 eV, at an unstated temperature, by optical absorption, on a single crystal, taken here to be of the form with space group P4/nmm (Koscielski et al., Inorganic Chemistry, 2012).", "A measured optical gap includes the effect of vibrations, which usually narrow it, by as much as 1 eV in the widest gaps. The exciton's binding lowers it too, and only some calculations include that. It can lie above a calculated one where the gap is indirect or forbidden, or where it is read from a Tauc plot, which depends on the kind of transition that is assumed."], "ground_state": {"method": "r²SCAN", "program": "dft", "energy_above_hull_meV_per_atom": 0, "magnetic_order": "none"}, "notes_on_the_results": {"notes": ["Every transition is moved up by 0.32 eV, which makes the least direct gap 1.42 eV, as in HSE06. That is also its band gap.", "The transition across r²SCAN's least direct gap, at Γ, is forbidden or nearly so: its Kane energy 2|p|²/m is under 0.01 eV. The first transition at that point whose mean Kane energy is 1 eV or more lies 0.62 eV higher.", "Some polarisation reaches 1 per μm at 1.64 eV, and at 2.96 eV all of them do, a spread of 1.32 eV. By axis, it is first reached at 1.64 eV across c and 2.96 eV along c.", "Up to 8 eV, the mean ε₂, smoothed, has peaks of 13 at 3.7 eV and 8.2 at 6.1 eV.", "Light of 589 nm lies above the direct gap, so the index there is the real part of a complex one, which we haven't tested and which can change fast with the wavelength. The mean index rises by 0.0615 from 656 to 486 nm, for an Abbe number of 37.3, which doesn't count, since the crystal absorbs at or near those wavelengths.", "Sunlight (AM1.5G) offers 32.0 mA/cm² above the band gap of 1.42 eV, of which a film 500 nm thick on a mirror, with no reflection at its front, absorbs 23.8. With only the radiative loss of a perfect absorber with that gap, a film's efficiency would be 24.4%.", "Spin–orbit coupling, which is left out, narrows the least direct gap by 0.36 eV, and may move the onsets by as much. The absorption at 589 nm could then be much stronger. A solar cell's efficiency could be far from this one.", "The remaining notes are on the crystal's structure and ground state.", "The crystal's relaxation moved far from the starting structure.", "Its volume ends 14% larger and its cell's c ends 19% longer than in the measured structure from which it began, which is beyond the usual error.", "At its size, the gap in r²SCAN is typically 20 to 40% too narrow, by our tests, and can be under half the real one."]}, "run_times": {"this_property": ["HSE06 single point with band energies (6 atoms, 147 k-points, bands at 1 k-point): 22 s on 16 vCPUs (AMD EPYC).", "r²SCAN single point with independent-particle optics, 2 runs (6 atoms, 100 k-points): 7 s (1 k-point for the optics, 34 empty bands) and 81 s (52 empty bands) on 4 vCPUs (AMD EPYC).", "Together these used 12 vCPU-minutes."]}}